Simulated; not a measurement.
{"series": "The ions of Ni(EtCp)X, in the gas", "what_changes": "the ligand X", "about": "These values are gathered from the members' own records, and the series may have further members that aren't given here. A pair of members is compared in the methods that have both. The methods disagree on it if two put it in opposite orders, each by more than any stated margin, and it's otherwise too close to tell if one is within that margin. Signs are counted likewise. A percentage is null where the mean size is within the margin. Agreement between methods doesn't show that they're right.", "quantities": [{"quantity": "the vertical ionisation energy, in eV", "methods_and_checks": ["Single points in PySCF, in a triple-zeta basis with diffuse functions (quadruple zeta for CCSD(T)), on ωB97X-D3(BJ) structures, with a shared spin–orbit shift and, unless the value is vertical, zero-point energy. A member may never have been made. The check that follows covers only the members that are marked as within it. On 24 measured vertical ionisation energies of transition metals' compounds (d⁰ and d¹⁰ halides and oxides, metallocenes and two carbonyls), ωB97M-V is off by a mean of 0.22 eV (2.3%), which passes the limit of 5% that was set beforehand, as do its trends."], "members": [{"member": "Ni(EtCp)2 (X = EtCp, ethylcyclopentadienyl)", "note": "It's within the check. In the reference determinant of B2GP-PLYP-D3(BJ), Ni(EtCp)2⁺ at the neutral's structure is a mixture of spins (⟨S²⟩ is 1.41, against 0.75 for a pure doublet), which makes B2GP-PLYP-D3(BJ) less sure.", "ωB97M-V": 6.6, "PBE0-D3(BJ)": 6.43, "r²SCAN-D4": 6.1, "B2GP-PLYP-D3(BJ)": 6.62}, {"member": "Ni(EtCp)H (X = H)", "note": "In ωB97M-V, Ni(EtCp)H⁺ at the neutral's structure is a mixture of spins (⟨S²⟩ is 1.13, against 0.75 for a pure doublet), and no energy is corrected for that.", "ωB97M-V": 8.06, "PBE0-D3(BJ)": 7.96, "r²SCAN-D4": 7.71, "B2GP-PLYP-D3(BJ)": 8.28, "CCSD(T)": 8.05}, {"member": "Ni(EtCp)F (X = F)", "note": "In ωB97M-V, Ni(EtCp)F⁺ at the neutral's structure is a mixture of spins (⟨S²⟩ is 1.27, against 0.75 for a pure doublet), and no energy is corrected for that.", "ωB97M-V": 8.49, "PBE0-D3(BJ)": 8.42, "r²SCAN-D4": 8.13, "B2GP-PLYP-D3(BJ)": 8.64}, {"member": "Ni(EtCp)(OH) (X = OH, hydroxo)", "note": "In ωB97M-V, Ni(EtCp)(OH)⁺ at the neutral's structure is a mixture of spins (⟨S²⟩ is 1.21, against 0.75 for a pure doublet), and no energy is corrected for that.", "ωB97M-V": 8.05, "PBE0-D3(BJ)": 7.93, "r²SCAN-D4": 7.58, "B2GP-PLYP-D3(BJ)": 8.22}], "agreement": {"margin": 0.05, "all methods": {"on_each_member's_sign": {"agree": 4, "disagree": 0}, "on_each_pair's_order": {"agree": 5, "disagree": 0, "too_close_to_tell": 1}}, "PBE0-D3(BJ) against ωB97M-V": {"on_each_member's_sign": {"agree": 4, "disagree": 0}, "on_each_pair's_order": {"agree": 5, "disagree": 0, "too_close_to_tell": 1}, "mean_difference": -0.115, "mean_absolute_difference_as_percent_of_the_mean_size": 1.5, "mean_absolute_difference_in_changes_between_members_as_percent_of_their_mean_size": 5.6}, "r²SCAN-D4 against ωB97M-V": {"on_each_member's_sign": {"agree": 4, "disagree": 0}, "on_each_pair's_order": {"agree": 5, "disagree": 0, "too_close_to_tell": 1}, "mean_difference": -0.42, "mean_absolute_difference_as_percent_of_the_mean_size": 5.4, "mean_absolute_difference_in_changes_between_members_as_percent_of_their_mean_size": 9.9}, "B2GP-PLYP-D3(BJ) against ωB97M-V": {"on_each_member's_sign": {"agree": 4, "disagree": 0}, "on_each_pair's_order": {"agree": 5, "disagree": 0, "too_close_to_tell": 1}, "mean_difference": 0.14, "mean_absolute_difference_as_percent_of_the_mean_size": 1.8, "mean_absolute_difference_in_changes_between_members_as_percent_of_their_mean_size": 10.9}}}, {"quantity": "the adiabatic ionisation energy, in eV", "methods_and_checks": ["Single points in PySCF, in a triple-zeta basis with diffuse functions (quadruple zeta for CCSD(T)), on ωB97X-D3(BJ) structures, with a shared spin–orbit shift and, unless the value is vertical, zero-point energy. A member may never have been made. Each ion has the lowest form that any start reached. Other isomers weren't searched for, and may lie lower. The check that follows covers only the members that are marked as within it. On 23 measured adiabatic ionisation energies of transition metals' compounds (small oxides, carbonyls, Cp compounds and three monofluorides), ωB97M-V is off by a mean of 0.22 eV (2.9%), which passes the limit of 5% that was set beforehand, as do its trends."], "members": [{"member": "Ni(EtCp)2 (X = EtCp, ethylcyclopentadienyl)", "note": "It's within the check. In the reference determinant of B2GP-PLYP-D3(BJ), Ni(EtCp)2⁺ is a mixture of spins (⟨S²⟩ is 1.24, against 0.75 for a pure doublet), which makes B2GP-PLYP-D3(BJ) less sure.", "ωB97M-V": 6.24, "PBE0-D3(BJ)": 6.1, "r²SCAN-D4": 5.76, "B2GP-PLYP-D3(BJ)": 6.1}, {"member": "Ni(EtCp)H (X = H)", "note": "In the reference determinant of CCSD(T), Ni(EtCp)H⁺ is a mixture of spins (⟨S²⟩ is 1.06, against 0.75 for a pure doublet), which makes CCSD(T) and B2GP-PLYP-D3(BJ) less sure.", "ωB97M-V": 7.59, "PBE0-D3(BJ)": 7.53, "r²SCAN-D4": 7.32, "B2GP-PLYP-D3(BJ)": 7.69, "CCSD(T)": 7.46}, {"member": "Ni(EtCp)F (X = F)", "note": "In ωB97M-V, Ni(EtCp)F⁺ is a mixture of spins (⟨S²⟩ is 1.16, against 0.75 for a pure doublet), and no energy is corrected for that.", "ωB97M-V": 8.22, "PBE0-D3(BJ)": 8.14, "r²SCAN-D4": 7.84, "B2GP-PLYP-D3(BJ)": 8.36}, {"member": "Ni(EtCp)(OH) (X = OH, hydroxo)", "note": "In ωB97M-V, Ni(EtCp)(OH)⁺ is a mixture of spins (⟨S²⟩ is 1.07, against 0.75 for a pure doublet), and no energy is corrected for that.", "ωB97M-V": 7.8, "PBE0-D3(BJ)": 7.68, "r²SCAN-D4": 7.31, "B2GP-PLYP-D3(BJ)": 7.94}], "agreement": {"margin": 0.05, "all methods": {"on_each_member's_sign": {"agree": 4, "disagree": 0}, "on_each_pair's_order": {"agree": 5, "disagree": 0, "too_close_to_tell": 1}}, "PBE0-D3(BJ) against ωB97M-V": {"on_each_member's_sign": {"agree": 4, "disagree": 0}, "on_each_pair's_order": {"agree": 6, "disagree": 0}, "mean_difference": -0.1, "mean_absolute_difference_as_percent_of_the_mean_size": 1.3, "mean_absolute_difference_in_changes_between_members_as_percent_of_their_mean_size": 4.6}, "r²SCAN-D4 against ωB97M-V": {"on_each_member's_sign": {"agree": 4, "disagree": 0}, "on_each_pair's_order": {"agree": 5, "disagree": 0, "too_close_to_tell": 1}, "mean_difference": -0.405, "mean_absolute_difference_as_percent_of_the_mean_size": 5.4, "mean_absolute_difference_in_changes_between_members_as_percent_of_their_mean_size": 12.4}, "B2GP-PLYP-D3(BJ) against ωB97M-V": {"on_each_member's_sign": {"agree": 4, "disagree": 0}, "on_each_pair's_order": {"agree": 6, "disagree": 0}, "mean_difference": 0.06, "mean_absolute_difference_as_percent_of_the_mean_size": 1.7, "mean_absolute_difference_in_changes_between_members_as_percent_of_their_mean_size": 14.3}}}, {"quantity": "the adiabatic electron affinity, in eV", "methods_and_checks": ["Single points in PySCF, in a triple-zeta basis with diffuse functions (quadruple zeta for CCSD(T)), on ωB97X-D3(BJ) structures, with a shared spin–orbit shift and, unless the value is vertical, zero-point energy. A member may never have been made. Each ion has the lowest form that any start reached. Other isomers weren't searched for, and may lie lower. The check that follows covers only the members that are marked as within it. On 36 measured adiabatic electron affinities of transition metals' compounds (mostly oxides and carbonyls, with only two halides), ωB97M-V is off by a mean of 0.20 eV (9.8%), which passes the limit of 12% that was set beforehand, as do its trends."], "members": [{"member": "Ni(EtCp)2 (X = EtCp, ethylcyclopentadienyl)", "note": "Ni(EtCp)2⁻ has 2 stretched or broken Ni–C bonds (2.85, 2.92 Å). So this value isn't comparable with an intact ion's.", "ωB97M-V": 0.62, "PBE0-D3(BJ)": 0.57, "r²SCAN-D4": 0.45, "B2GP-PLYP-D3(BJ)": 1.21}, {"member": "Ni(EtCp)H (X = H)", "note": "The double hybrid lies 0.62 eV outside the other functionals' range for this value. Either side may be wrong, as where one determinant describes a species badly.", "ωB97M-V": 1.25, "PBE0-D3(BJ)": 1.12, "r²SCAN-D4": 1.05, "B2GP-PLYP-D3(BJ)": 1.86, "CCSD(T)": 1.28}, {"member": "Ni(EtCp)F (X = F)", "note": "The double hybrid lies 0.63 eV outside the other functionals' range for this value. Either side may be wrong, as where one determinant describes a species badly.", "ωB97M-V": 1.2, "PBE0-D3(BJ)": 1.11, "r²SCAN-D4": 1.06, "B2GP-PLYP-D3(BJ)": 1.84}, {"member": "Ni(EtCp)(OH) (X = OH, hydroxo)", "note": "The double hybrid lies 0.65 eV outside the other functionals' range for this value. Either side may be wrong, as where one determinant describes a species badly.", "ωB97M-V": 1.04, "PBE0-D3(BJ)": 0.95, "r²SCAN-D4": 0.89, "B2GP-PLYP-D3(BJ)": 1.68}], "agreement": {"margin": 0.05, "all methods": {"on_each_member's_sign": {"agree": 4, "disagree": 0}, "on_each_pair's_order": {"agree": 5, "disagree": 0, "too_close_to_tell": 1}}, "PBE0-D3(BJ) against ωB97M-V": {"on_each_member's_sign": {"agree": 4, "disagree": 0}, "on_each_pair's_order": {"agree": 5, "disagree": 0, "too_close_to_tell": 1}, "mean_difference": -0.09, "mean_absolute_difference_as_percent_of_the_mean_size": 8.8, "mean_absolute_difference_in_changes_between_members_as_percent_of_their_mean_size": 11.7}, "r²SCAN-D4 against ωB97M-V": {"on_each_member's_sign": {"agree": 4, "disagree": 0}, "on_each_pair's_order": {"agree": 5, "disagree": 0, "too_close_to_tell": 1}, "mean_difference": -0.165, "mean_absolute_difference_as_percent_of_the_mean_size": 16.1, "mean_absolute_difference_in_changes_between_members_as_percent_of_their_mean_size": 9.8}, "B2GP-PLYP-D3(BJ) against ωB97M-V": {"on_each_member's_sign": {"agree": 4, "disagree": 0}, "on_each_pair's_order": {"agree": 5, "disagree": 0, "too_close_to_tell": 1}, "mean_difference": 0.62, "mean_absolute_difference_as_percent_of_the_mean_size": 60.3, "mean_absolute_difference_in_changes_between_members_as_percent_of_their_mean_size": 8.8}}}, {"quantity": "the peak of the total cross section for ionisation by electrons, in Å²", "methods_and_checks": ["The binary-encounter-Bethe (BEB) model, on PySCF's Hartree–Fock orbitals with its threshold moved to DFT's ionisation energy, or on G₀W₀'s levels from ωB97X-D3(BJ). Both have core potentials beyond Ne. On 1 measured peak cross section of a transition metal's compound, BEB on Hartree–Fock's levels is off by 0.30 Å² (2.0%), but that is too few to judge."], "members": [{"member": "Ni(EtCp)2 (X = EtCp, ethylcyclopentadienyl)", "BEB on Hartree–Fock's levels": 34.0, "BEB on G₀W₀'s levels": 39.5}, {"member": "Ni(EtCp)H (X = H)", "BEB on Hartree–Fock's levels": 18.4, "BEB on G₀W₀'s levels": 20.7}, {"member": "Ni(EtCp)F (X = F)", "BEB on Hartree–Fock's levels": 17.9, "BEB on G₀W₀'s levels": 20.7}, {"member": "Ni(EtCp)(OH) (X = OH, hydroxo)", "BEB on Hartree–Fock's levels": 19.2, "BEB on G₀W₀'s levels": 22.3}], "agreement": {"BEB on G₀W₀'s levels against BEB on Hartree–Fock's levels": {"on_each_member's_sign": {"agree": 4, "disagree": 0}, "on_each_pair's_order": {"agree": 5, "disagree": 0, "too_close_to_tell": 1}, "mean_difference": 3.43, "mean_absolute_difference_as_percent_of_the_mean_size": 15.3, "mean_absolute_difference_in_changes_between_members_as_percent_of_their_mean_size": 20.2}}}, {"quantity": "the mean static electronic polarisability, in Å³", "methods_and_checks": ["ωB97M-V without its VV10 term, in PySCF, with all electrons in x2c-TZVPPall and diffuse functions. The polarisability is the electronic part alone, from the dipole in small static fields. The check that follows covers only the members that are marked as within it. On 16 measured polarisabilities (of hydrides, halides, three metallocenes and OsO4), ωB97M-V is off by a mean of 0.31 Å³ (3.6%), which passes the limit of 6% that was set beforehand, as do its trends."], "members": [{"member": "Ni(EtCp)2 (X = EtCp, ethylcyclopentadienyl)", "ωB97M-V": 26.2}, {"member": "Ni(EtCp)H (X = H)", "ωB97M-V": 15.6}, {"member": "Ni(EtCp)F (X = F)", "ωB97M-V": 14.6}, {"member": "Ni(EtCp)(OH) (X = OH, hydroxo)", "ωB97M-V": 15.7}]}]}